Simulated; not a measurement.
{"material": "amorphous Si₇₆Y₂₄ oxide", "family": "silicate glasses and oxynitrides", "design": {"base": "Si", "second": "Y", "second_percent": 24, "third": null, "third_percent": 0, "fourth": null, "fourth_percent": 0, "nitrogen": 0}, "nominal_atomic_percent": {"O": 65.28, "Si": 26.39, "Y": 8.33}, "method": "One cell of this glass, which learned potentials quenched from the melt and DFT then relaxed. One cell's values scatter about the glass's. Springs kept the hot anions from pairing. So fast a quench leaves more disorder than a real glass has, and the composition may really crystallise or unmix. VASP then calculated the cells in r²SCAN+rVV10 at one k-point, without spin. A cell counts as relaxed if no force is over 0.15 eV/Å. A learned potential proposes how the ions follow a strain or a field, and directions in which it slides are pinned. That can leave one cell's modulus a fifth too high. The moduli are Voigt's averages, an upper bound. Neighbours are counted within 1.32 times the cation's usual distance to its three nearest anions, and their means are over the cations. The mean bond length averages each kind of bond's median. The formation energy is from the elements' crystals and molecules, whose runs had their own cutoff and k-meshes, with no correction. The electrons' responses are plain r²SCAN's. The spectrum is of independent electrons on a finer mesh, with the empty bands raised by HSE06's shift. Tauc's line is fitted where α is 30,000 to 200,000 per cm, and no gap is given where it ends well below the cells' lowest transitions. The index is at 633 nm, from ε∞ in a finite field, with that spectrum's dispersion.", "check_against_measurements": {"summary": "Against measurements on dense films and bulk glasses of oxides and oxynitrides, this method's mean error, and its root-mean-square error in a change, were: density 1% low and 5% (45 cases); Young's modulus 18% low and 21% (29 cases); index 1% high and 3% (34 cases); dielectric constant κ 3% low and 37% (76 cases); Tauc gap 13% low and 23% (31 cases, and 1 with no value). Over amorphous materials of all sorts, they were 1% high and 2% for 50 bond lengths, and 1% high and 13% for 53 coordination numbers. No formation energy or thermal conductivity was compared.", "properties": {"density": {"bar": "met", "least_change_taken_as_resolved": "12%"}, "Young's modulus": {"bar": "missed, with an error in a change of 21% (23% among films), against a bar of 11% and 64% for predicting no change", "least_change_taken_as_resolved": "26%"}, "refractive index": {"bar": "missed, with an error in a change of 4.1% among films, against a bar of 3.5% and 19% for predicting no change", "least_change_taken_as_resolved": "7%"}, "dielectric constant κ": {"bar": "missed, with an error in a change of 37% (45% among films), against a bar of 15% and 90% for predicting no change", "least_change_taken_as_resolved": "57%"}, "Tauc gap": {"bar": "missed, with an error in a change of 23%, against a bar of 9% and 39% for predicting no change", "least_change_taken_as_resolved": "26%"}, "mean bond length": {"bar": "missed, with an error in a change of 2.7% among films, against a bar of 2% and 22% for predicting no change", "least_change_taken_as_resolved": "4%"}, "mean coordination number": {"bar": "missed, with an error in a change of 13% (15% among films), against a bar of 10% and 69% for predicting no change", "least_change_taken_as_resolved": "17%"}}}, "atoms_in_the_cell": {"O": 64, "Si": 26, "Y": 8}, "density_g_per_cm3": 2.979, "youngs_modulus_gpa": 68.185, "mean_coordination": 4.618, "mean_bond_length_angstrom": 1.867, "formation_energy_ev_per_atom": -3.177, "static_dielectric_constant": 6.934, "refractive_index": 1.597, "tauc_gap_ev": 6.718, "bulk_modulus_gpa": 52.552, "shear_modulus_gpa": 26.557, "electronic_dielectric_constant": 2.512, "hse06_gap_between_levels_at_gamma_ev": 6.211, "failures": [], "structure_from_the_learned_potential": {"cubic_cell_side_angstrom": 11.231, "positions_angstrom": {"O": [[4.771, 5.326, 11.09], [7.453, 5.172, 6.812], [2.014, 1.003, 7.535], [6.483, 9.791, 4.94], [4.934, 10.999, 3.207], [0.883, 7.858, 5.684], [9.22, 8.885, 9.376], [6.784, 11.162, 10.207], [6.874, 1.119, 4.231], [7.959, 3.076, 5.494], [5.53, 4.186, 5.152], [2.617, 1.574, 0.477], [6.467, 9.087, 0.543], [5.382, 3.191, 1.365], [9.41, 11.086, 10.987], [8.763, 4.164, 8.793], [1.268, 3.557, 7.281], [3.69, 8.536, 2.871], [9.304, 1.918, 3.565], [7.475, 5.456, 4.211], [0.406, 8.015, 9.835], [9.14, 6.761, 7.961], [1.781, 8.658, 1.028], [3.634, 2.8, 3.976], [6.809, 7.643, 9.034], [9.413, 4.101, 0.104], [1.779, 9.482, 7.651], [8.785, 6.491, 10.484], [0.551, 2.56, 10.43], [5.029, 7.493, 5.302], [10.065, 7.268, 4.128], [10.436, 6.276, 1.256], [2.499, 6.454, 10.383], [4.861, 9.298, 9.766], [8.464, 2.016, 10.401], [8.908, 8.535, 1.47], [5.61, 9.259, 7.281], [0.361, 11.008, 1.421], [3.69, 2.922, 6.678], [6.675, 5.48, 1.681], [0.26, 9.44, 3.616], [10.175, 4.749, 6.711], [2.467, 10.853, 2.973], [10.911, 10.843, 7.435], [3.27, 6.355, 1.66], [11.215, 3.126, 4.996], [3.866, 9.759, 5.207], [7.447, 10.462, 2.55], [4.258, 7.207, 8.127], [6.845, 4.072, 10.575], [4.569, 10.99, 0.48], [2.898, 2.803, 9.26], [0.046, 5.447, 10.059], [0.378, 0.775, 3.965], [3.224, 5.191, 5.256], [0.103, 2.788, 2.268], [1.422, 7.171, 3.252], [1.104, 10.94, 9.727], [8.608, 0.404, 8.395], [1.273, 6.552, 7.982], [2.483, 4.108, 0.34], [10.315, 2.178, 7.336], [6.87, 7.869, 2.866], [8.936, 0.595, 5.822]], "Si": [[5.675, 10.177, 10.879], [2.486, 2.558, 7.703], [2.104, 2.768, 10.706], [10.93, 2.234, 3.684], [5.95, 4.503, 0.628], [0.782, 10.804, 2.985], [7.414, 8.988, 1.836], [1.117, 6.584, 9.581], [8.284, 1.674, 4.794], [5.292, 9.018, 5.732], [1.264, 10.912, 8.112], [6.486, 10.87, 3.762], [7.105, 4.455, 5.406], [10.059, 5.619, 11.108], [3.237, 5.525, 0.221], [8.306, 3.616, 10.218], [5.348, 8.261, 8.568], [9.697, 0.699, 7.255], [3.914, 3.731, 5.255], [8.399, 7.521, 9.268], [0.286, 7.889, 4.19], [11.064, 3.403, 6.58], [2.435, 7.693, 2.123], [3.692, 9.984, 3.616], [8.293, 0.418, 9.974], [8.88, 5.189, 7.556]], "Y": [[4.081, 1.8, 2.137], [2.433, 10.598, 0.119], [8.759, 6.506, 2.658], [10.477, 1.789, 0.574], [2.877, 6.942, 6.489], [5.483, 6.278, 3.481], [11.117, 8.35, 7.626], [10.486, 9.171, 0.083]]}}, "structure_relaxed_by_dft": {"cubic_cell_side_angstrom": 11.118, "positions_angstrom": {"O": [[4.9, 5.176, 11.046], [7.241, 4.966, 6.912], [1.903, 1.164, 7.42], [6.391, 9.791, 4.895], [4.73, 10.931, 3.219], [0.914, 7.87, 5.658], [9.338, 8.726, 9.214], [6.677, 0.066, 10.158], [6.692, 1.233, 4.146], [7.942, 3.113, 5.386], [5.5, 4.053, 4.96], [2.307, 1.389, 0.142], [6.294, 9.039, 0.527], [5.288, 2.944, 1.368], [9.25, 10.792, 10.928], [8.803, 4.146, 8.808], [1.214, 3.676, 7.063], [3.752, 8.359, 3.044], [9.136, 1.958, 3.387], [7.375, 5.6, 4.371], [0.785, 8.158, 9.902], [8.96, 6.684, 7.835], [2.106, 8.514, 1.009], [3.457, 2.769, 3.806], [6.743, 7.736, 9.044], [9.403, 4.225, 0.25], [1.853, 9.636, 7.953], [8.643, 6.505, 10.42], [0.538, 2.929, 10.135], [5.058, 7.433, 5.397], [10.043, 6.842, 4.149], [10.405, 6.545, 1.179], [2.588, 6.215, 10.361], [4.688, 9.338, 9.685], [8.712, 1.956, 10.324], [8.689, 8.428, 1.568], [5.631, 9.288, 7.283], [0.37, 10.608, 1.369], [3.637, 2.986, 6.49], [6.682, 5.184, 1.855], [0.006, 9.132, 3.488], [9.965, 4.7, 6.541], [2.278, 10.579, 3.175], [10.776, 10.744, 7.197], [3.397, 6.178, 1.756], [11.079, 3.033, 4.81], [3.8, 9.646, 5.309], [7.231, 10.416, 2.494], [4.19, 7.236, 8.096], [6.915, 3.792, 10.611], [4.345, 10.938, 0.461], [2.938, 2.968, 9.049], [0.022, 5.648, 9.902], [0.117, 0.567, 3.917], [3.33, 5.244, 4.99], [0.265, 2.447, 2.101], [1.492, 7.05, 3.254], [0.711, 0.05, 9.628], [8.518, 0.37, 8.315], [1.391, 6.633, 7.96], [2.674, 3.878, 0.456], [10.202, 2.157, 7.195], [6.645, 7.771, 2.846], [8.74, 0.613, 5.684]], "Si": [[5.55, 10.207, 10.819], [2.435, 2.701, 7.524], [2.084, 2.804, 10.446], [10.779, 2.087, 3.515], [5.988, 4.246, 0.741], [0.644, 10.501, 2.967], [7.196, 8.911, 1.856], [1.268, 6.633, 9.566], [8.148, 1.72, 4.636], [5.282, 8.983, 5.752], [1.091, 11.043, 8.051], [6.3, 10.87, 3.709], [7.013, 4.435, 5.397], [9.983, 5.711, 11.015], [3.374, 5.34, 0.32], [8.426, 3.549, 10.244], [5.285, 8.283, 8.529], [9.519, 0.703, 7.098], [3.867, 3.7, 5.03], [8.328, 7.481, 9.151], [0.273, 7.662, 4.172], [10.896, 3.388, 6.38], [2.572, 7.552, 2.176], [3.594, 9.849, 3.711], [8.246, 0.408, 9.922], [8.74, 5.094, 7.513]], "Y": [[3.703, 1.741, 1.917], [2.45, 10.06, 10.602], [8.588, 6.397, 2.662], [10.855, 1.389, 0.243], [2.921, 6.891, 6.37], [5.326, 6.183, 3.553], [11.095, 8.358, 7.656], [10.335, 8.903, 0.271]]}}, "run_times": ["melt and quench on the learned potential PET-MAD-S 1.6 (with VASP's single points, to correct its pressure), 6 runs (98 atoms): 5,179 to 6,313 s each on 4 vCPUs (AMD EPYC).", "r²SCAN+rVV10 relaxation in VASP, 6 runs (98 atoms): 422 to 1,235 s each on 16 vCPUs (AMD EPYC, Intel Xeon).", "r²SCAN response to a field in VASP, 4 runs (98 atoms): 1,489 to 3,008 s each on 16 vCPUs (AMD EPYC).", "r²SCAN+rVV10 force constants in VASP, 4 runs (98 atoms): 457 to 788 s each on 16 vCPUs (AMD EPYC, Intel Xeon).", "r²SCAN+rVV10 elastic constants in VASP, 6 runs (98 atoms): 714 to 1,422 s each on 16 vCPUs (AMD EPYC, Intel Xeon).", "HSE06 levels in VASP, 4 runs (98 atoms): 164 to 326 s each on 16 vCPUs (AMD EPYC).", "r²SCAN optical spectrum in VASP, 4 runs (98 atoms): 398 to 741 s each on 16 vCPUs (AMD EPYC, Intel Xeon).", "r²SCAN response to a field in VASP (again, by damped steps, as the Born charges had missed their sum rule) (98 atoms): 3,013 s on 16 vCPUs (AMD EPYC)."]}